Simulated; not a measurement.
{"formula": "Zr3Pd4Bi4", "space_group": "I-42m", "property": "dielectric response", "method": {"name": "r²SCAN perturbation theory, at 0 K", "program": "dft", "known_error": "In our tests of r²SCAN on salts of Pb or Bi, without spin–orbit coupling, the static permittivity was typically 17% from the measured one and up to 68% (12 crystals), and the electronic permittivity was typically 26% too low where it was over 10 (6 crystals)."}, "notes": ["The indices and the reflectance, at normal incidence, hold well below the gap and above the vibrations, and the polarisability is by Clausius and Mossotti's relation. A single permittivity is a mean over directions, and the single index and the reflectance follow from the mean electronic permittivity. The principal indices are listed lowest first, and the birefringence is their spread.", "Tensors have x along a and y in the plane of a and b, and a Born tensor is that of the atom at its site's listed position, with a row for each direction of the field. An element's sites are numbered in the structure's order.", "The listed frequencies are harmonic, at Γ and transverse, with each degenerate set given once. Stability away from Γ wasn't calculated.", "The static permittivity is for a cell that keeps its shape, so it leaves out any part from a piezoelectric strain.", "The remaining notes are on the crystal's structure and ground state.", "Without spin–orbit coupling, the gap in r²SCAN of a compound of Pb, Bi or Po can be far wider than the real one, as it is in PbTe and Bi₂Te₃."], "caution": "Some of these results are doubtful; see the notes after them.", "values": {"static_permittivity": 23.8, "electronic_permittivity": 20.7, "ionic_permittivity": 3.13, "refractive_index": 4.55, "principal_refractive_indices": [4.496, 4.576, 4.576], "birefringence": 0.08, "reflectance_below_the_gap": 0.409, "electronic_polarisability_Å3_per_formula_unit": 55.4, "static_permittivity_tensor": [[24.1, 0, 0], [0, 24.1, 0], [0, 0, 23.3]], "electronic_permittivity_tensor": [[20.9, 0, 0], [0, 20.9, 0], [0, 0, 20.2]], "born_charges_e": [{"site": "Zr1", "mean": 2.9, "tensor": [[3.34, 0, 0], [0, 3.34, 0], [0, 0, 2.02]]}, {"site": "Zr2", "mean": 2.68, "tensor": [[2.49, 0.32, 0], [-0.32, 2.49, 0], [0, 0, 3.04]]}, {"site": "Pd", "mean": -2.76, "tensor": [[-2.77, 0.12, 0.19], [0.12, -2.77, 0.19], [-0.38, -0.38, -2.75]]}, {"site": "Bi1", "mean": 0.45, "tensor": [[1.27, 0, 0], [0, 0.02, 0], [0, 0, 0.06]]}, {"site": "Bi2", "mean": 0.95, "tensor": [[0.72, 0.19, 0], [0.19, 0.72, 0], [0, 0, 1.39]]}], "infrared_active_frequencies_cm-1": [69, 87, 89, 92, 126, 129, 137, 154, 157, 184, 184, 187, 190, 194], "permittivity_that_each_adds": [0.01, 0.05, 0.02, 0.0, 0.14, 0.0, 0.06, 0.01, 0.1, 1.03, 0.01, 0.94, 0.09, 0.68], "other_optical_frequencies_cm-1": [72, 89, 128, 155, 163, 170, 177], "highest_polar_longitudinal_frequency_cm-1": 202}, "structure": {"cell": {"a": 6.483, "c": 12.716}, "sites": [["Zr", "2a", 0, 0, 0], ["Zr", "4d", 0, 0.5, 0.25], ["Pd", "8i", 0.234, 0.234, 0.1298], ["Bi", "4c", 0, 0.5, 0], ["Bi", "4e", 0, 0, 0.2675]], "relaxed_in": "r²SCAN", "starting_structure": "a calculated one from the Open Quantum Materials Database"}, "ground_state": {"method": "r²SCAN", "program": "dft", "energy_above_hull_meV_per_atom": 0, "magnetic_order": "none"}, "notes_on_the_results": {"notes": ["The k-mesh may be coarse for the vibrations. It wasn't refined further, since a small error in their forces would change the static permittivity by under 4%.", "The least direct gap is only 1.08 eV in r²SCAN, whose gaps are usually too narrow, and spin–orbit coupling is left out, so the electronic permittivity and the figures that follow from it may be far off.", "Of the 3.13 that the ions add to the mean permittivity, 1.03 comes from the vibration at 184 cm⁻¹ (kinetic energy 56% Zr and 37% Pd), 0.94 from that at 187 cm⁻¹ (58% Zr and 39% Pd) and 0.68 from that at 194 cm⁻¹ (57% Zr and 33% Pd). The lowest vibration that adds 0.1 or more is at 126 cm⁻¹ (50% Zr, 36% Pd and 14% Bi), and adds 0.14. The polar vibrations' mean frequency, weighted by what each adds and taken over inverse squares, is 180 cm⁻¹. That leaves out those under 126 cm⁻¹, which together add only 0.08.", "The lowest optical vibration's kinetic energy is 83% Bi and 16% Pd, and the highest one's 57% Zr and 33% Pd."]}, "run_times": {"this_property": ["r²SCAN DFPT Γ-point phonons, permittivity and Born charges with their ground state (11 atoms, 5×5×5 k-mesh, further k-points of its own for the field's response): 1.9 min on 16 vCPUs (AMD EPYC)."]}}